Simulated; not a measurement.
{"formula": "Na3Bi2MnSe6", "space_group": "P-1", "property": "relaxed structure and formation energy", "method": {"name": "r²SCAN+rVV10", "program": "dft"}, "notes": ["A learned potential took the relaxation's first steps, and DFT finished it. No distortion of lower symmetry was looked for, except any that an order of spins or orbitals brings, so the crystal may be unstable against one.", "The values with spin–orbit coupling rest on a further run, with no atom moved and the spins started along c. All the others leave it out. In our tests on four compounds of Pb, formation energies lay 0.12 eV per atom below measured enthalpies on average without the coupling, and 0.03 below with it.", "The hull is built from a list of measured and predicted phases of these elements, in the same method. Most of those were relaxed by a learned potential and then loosely by DFT, which in a few left the potential's cell as it was.", "In our tests the cohesive energies of 22 transition metals missed by 0.4 eV per atom on average, and a compound carries its elements' errors in proportion.", "Without spin–orbit coupling, which lowers free atoms of Tl, Pb, Bi and Po, the cohesive energy is too high.", "A label such as Na1 counts that element's sites, in the structure's order.", "Our list of phases has no other structure of this formula, so none was compared.", "Without spin–orbit coupling, the gap in r²SCAN+rVV10 of a compound of Pb, Bi or Po can be far wider than the real one, as it is in PbTe and Bi₂Te₃.", "r²SCAN+rVV10 can choose the wrong magnetic order, or give one to a crystal that really has none."], "structure": {"cell": {"a": 7.031, "b": 7.04, "c": 7.282, "alpha": 80.47, "beta": 71.19, "gamma": 60.7}, "sites": [["Na", "1a", 0, 0, 0], ["Na", "2i", 0.3266, 0.3481, 0.9987], ["Bi", "2i", 0.1611, 0.6648, 0.5006], ["Mn", "1f", 0.5, 0, 0.5], ["Se", "2i", 0.0964, 0.3194, 0.7433], ["Se", "2i", 0.2803, 0.9988, 0.2787], ["Se", "2i", 0.4265, 0.7028, 0.7226]], "relaxed_in": "r²SCAN+rVV10", "before_relaxation": {"source": "a calculated one from the Alexandria database", "space_group": "C2/m", "cell": {"a": 7.108, "b": 12.379, "c": 7.424, "beta": 108.9}, "sites": [["Na", "2a", 0, 0, 0], ["Na", "4g", 0, 0.3247, 0], ["Bi", "4h", 0, 0.1666, 0.5], ["Mn", "2d", 0, 0.5, 0.5], ["Se", "4i", 0.2793, 0, 0.7186], ["Se", "8j", 0.2282, 0.3483, 0.7267]]}}, "values": {"formation_energy_eV_per_atom": -0.875, "energy_above_hull_meV_per_atom": 33, "cohesive_energy_eV_per_atom": 3.22, "band_gap_eV": 0.1, "gap_is_direct": false, "least_direct_gap_eV": 0.19, "density_g_per_cm3": 5.67, "volume_Å3_per_atom": 24.79, "magnetic_order": "ferromagnetic", "kind_of_order_is_decided_in_this_method": true, "net_moment_μB_per_formula_unit": 4.0, "formation_energy_with_spin_orbit_eV_per_atom": -0.825, "band_gap_with_spin_orbit_eV": 0.08, "dimensions_of_bonding": 3, "is_polar": false, "nearest_neighbours_Å": {"Mn–Se": 2.57, "Bi–Se": 2.87, "Na–Se": 2.88}, "neighbours": {"Na1": "6 Se (2 at 2.88, 2 at 2.97 and 2 at 3.25 Å) [NaSe₆ octahedron, uneven bonds, angles 81 to 99°]", "Na2": "6 Se at 2.92 to 3.15 Å [NaSe₆ octahedron, angles 74 to 99°]", "Bi": "6 Se at 2.87 to 2.96 Å [BiSe₆ octahedron, angles 78 to 95°]", "Mn": "6 Se (2 at 2.57, 2 at 2.58 and 2 at 2.84 Å) [MnSe₆ octahedron, uneven bonds]", "Se1, Se2 and Se3": "1 Mn at 2.57 to 2.84 Å, 2 Bi at 2.87 to 2.96 Å and 3 Na at 2.88 to 3.25 Å"}, "shortest_distances_of_other_pairs_Å": {"Na–Na": 3.96, "Bi–Bi": 3.96}, "lowest_mixture_of_other_formulas": [{"formula": "NaBiSe2", "space_group": "R-3m", "share_of_atoms": 0.667, "formation_energy_eV_per_atom": -0.859, "structure_is_from": "the Materials Project"}, {"formula": "NaMnSe2", "space_group": "R-3m", "share_of_atoms": 0.333, "formation_energy_eV_per_atom": -1.008, "structure_is_by_analogy": true}], "energy_above_that_mixture_meV_per_atom": 33}, "notes_on_the_results": {"notes": ["The crystal's relaxation began in space group C2/m with 12 atoms in the primitive cell, and didn't keep that symmetry.", "Through its 6 Se, each Na shares edges with 6 Na, 4 Bi and 2 Mn, and corners with 4 Bi and 2 Mn. Through its 6 Se, Bi shares edges with 6 Na, 3 Bi and 3 Mn, and corners with 6 Na. Through its 6 Se, Mn shares edges with 6 Na and 6 Bi, and corners with 6 Na.", "The formation energy is relative to bcc Na, rhombohedral Bi, antiferromagnetic δ-Mn (lower in r²SCAN+rVV10 than its usual form) and trigonal Se.", "The band gap is indirect, from a point near k = (0.17, 0.13, −0.18) to a point near k = (0.29, 0.37, 0.38). Both edges of the gap belong to the majority spin. The least direct gap within one spin lies at a point near k = (0.29, 0.37, 0.38). Here k is in the reciprocal axes of the conventional cell.", "Spin–orbit coupling changes the gap by at most a third, and on average narrows the direct gaps by under a third of the least one, so the bands are taken not to be inverted by it."], "on_the_method": {"known_error": "On compounds with a large volume per atom in our tests, it missed measured formation enthalpies by 0.06 eV per atom and volumes by 1.7% on average. Its competing phases and elements may have used any of our builds. Put on one zero, their energies agreed within 0.13 meV per atom in nine of ten, but about one magnetic run in fifty ended in another state."}}, "run_times": {"relaxation_and_ground_state": ["The learned potential PET-OMat, first guess at the structure, which DFT may not use (12 atoms): 12 s on 4 vCPUs (AMD EPYC).", "r²SCAN+rVV10 single point (12 atoms, 40 k-points, spin-polarised): 39 s on 4 vCPUs (Intel Xeon).", "r²SCAN+rVV10 single point, 17 runs (spin-polarised): from 13 s (12 atoms, 192 k-points, light settings) to 3.0 min (48 atoms, 72 k-points) on 16 vCPUs (Intel Xeon), summing to 16 min.", "r²SCAN+rVV10 relaxation, 4 runs (spin-polarised): from 33 s (12 atoms, 135 k-points, 6 steps) to 5.5 min (48 atoms, 40 k-points, 11 steps) on 16 vCPUs (Intel Xeon), summing to 9.4 min.", "r²SCAN+rVV10 single point with band energies, 4 runs (12 atoms, spin-polarised): from 17 s (48 k-points, bands at 21 k-points) to 84 s (150 k-points, bands at 105 k-points) on 16 vCPUs (Intel Xeon), summing to 3.5 min.", "r²SCAN+rVV10+SOC single point with band energies, 2 runs (12 atoms, 48 k-points): 37 s (with a search for the band edges over many further k-points) and 57 s (bands at 21 k-points) on 16 vCPUs (Intel Xeon).", "Together these used 8.2 vCPU-hours."]}}